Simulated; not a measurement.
{"formula": "SiC", "space_group": "P3m1", "property": "vacancy", "of": {"defect": "C vacancy", "site": ["C", "1a", 0, 0, 0.15], "charge": 0}, "method": {"name": "r²SCAN supercell, relaxed in a fixed cell", "program": "our DFT code", "known_error": "In 25 pure metals the vacancy's energy was 0.3 eV from the measured one on average and up to 1.1 eV off, and five vacancies other than O's in compounds with a gap were 0.2 to 1.1 eV too low; no alloy or metallic compound was checked, and of magnetic compounds only two oxides, whose O vacancies were 0.3 and 0.9 eV too high."}, "notes": ["It is in a supercell of 120 atoms that repeats every 10.7 Å.", "In the compound the chemical potential of C is at most its element's, and wherever it is lower, the vacancy costs less by as much.", "Only the neutral defect was calculated, though in a crystal with a gap a charged one may cost less.", "An element's sites are numbered in the order in which the structure lists them.", "The remaining notes are on the crystal's structure and ground state.", "The gap in r²SCAN is typically 20 to 30% too narrow, by our tests."], "caution": "The crystal's structure or ground state is in some doubt; see the notes after the results.", "structure": {"cell": {"a": 3.078, "c": 12.593}, "sites": [["Si", "1a", 0, 0, 0], ["Si", "1a", 0, 0, 0.4005], ["Si", "1b", "1/3", "2/3", 0.2001], ["Si", "1b", "1/3", "2/3", 0.6005], ["Si", "1c", "2/3", "1/3", 0.8003], ["C", "1a", 0, 0, 0.15], ["C", "1a", 0, 0, 0.5509], ["C", "1b", "1/3", "2/3", 0.3505], ["C", "1b", "1/3", "2/3", 0.7505], ["C", "1c", "2/3", "1/3", 0.9503]], "relaxed_in": "r²SCAN", "starting_structure": "a calculated one from the Materials Project"}, "values": {"formation_energy_with_its_atom_put_in_its_element_eV": 4.9, "the_same_with_no_atom_moved_eV": 5.38, "element_as": "graphite (space group P6_3/mmc)", "change_of_net_moment_muB": 0.0}, "ground_state": {"method": "r²SCAN", "program": "our DFT code", "energy_above_hull_meV_per_atom": 0, "magnetic_order": "none"}, "notes_on_the_results": {"notes": ["Of the sites that DFT relaxed, the cheapest is C1.", "Relaxing moves the nearest atoms: 4 Si by 0.04 Å inwards on average.", "The crystal's gap in r²SCAN is 2.11 eV, and the vacancy leaves 2.0 electrons in it, about 1.0 eV above the valence band.", "A learned potential (PET-OMat) gave DFT its first guesses, and found no other low minimum by pushing the atoms around this vacancy. DFT also started with the vacancy's four neighbours drawn together in two pairs. That gave the lowest form. In it the two shortest distances between those neighbours are 2.73 to 2.77 Å and the other four 3.11 to 3.15 Å, against 3.08 Å in the crystal. Such a search can miss a still lower form. Also relaxed: C5 from a starting structure with its neighbours drawn together in pairs, 0.02 eV higher (its largest move is Si's 0.22 Å and its highest filled level lies about 1.1 eV above the valence band); C4 from a starting structure with its neighbours drawn together in pairs, 0.04 eV higher (its largest move is Si's 0.23 Å and its highest filled level lies about 1.1 eV above the valence band); C3 from a starting structure with its neighbours drawn together in pairs, 0.13 eV higher (its largest move is Si's 0.21 Å and its highest filled level lies about 1.1 eV above the valence band); C2 from a starting structure with its neighbours drawn together in pairs, 0.16 eV higher; C5 from its first guess, 0.31 eV higher; C2 from its first guess, 0.31 eV higher; C4 from its first guess, 0.33 eV higher; C1 from its first guess, 0.42 eV higher; C3 from its first guess, 0.58 eV higher. Part of that comparison is only on the relaxation's coarser k-points.", "The remaining notes are on the crystal's structure and ground state.", "Another structure of this formula is level with the crystal within the error of its estimate. The estimate rests on a stored DFT result in VASP's r²SCAN, shifted by a fit to the scale of our DFT code's r²SCAN. Only the shift depends on a structure that a learned potential relaxed."]}, "run_times": {"this_property": ["The learned potential PET-OMat, relaxations of a supercell with a vacancy (119 atoms, 5 defect positions): 89 s on 16 vCPUs (AMD EPYC).", "Our DFT code, r²SCAN relaxation in a fixed cell, 16 runs (2×2×2 k-mesh): from 30 s (119 atoms, 8 steps) to 3.6 min (119 atoms, 7 steps) on 16 vCPUs, summing to 19 min.", "Our DFT code, r²SCAN single point, 24 runs (119 atoms): from 15 s (2×2×2 k-mesh) to 3.7 min (2×2×2 k-mesh, spin-polarised) on 16 vCPUs (AMD EPYC), summing to 25 min.", "Our DFT code, r²SCAN single point, 19 runs: from 6 s (10 atoms, 96 k-points) to 6.1 min (119 atoms, 2×2×2 k-mesh, spin-polarised) on 4 vCPUs, summing to 59 min.", "Together these used 16 vCPU-hours.", "Its runs, timed or not, include those on the perfect crystal, but not any shared ones behind its element's energy."]}}